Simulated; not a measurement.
{"formula": "SrCu2InS4", "space_group": "I-42m", "property": "relaxed structure and formation energy", "method": {"name": "r²SCAN", "program": "dft", "known_error": "On compounds other than oxides and halides in our tests, it missed measured formation enthalpies by 0.06 eV per atom and volumes by 1.6% on average. Its competing phases and elements may have used any of our builds. Put on one zero, their energies agreed within 0.13 meV per atom in nine of ten, but about one magnetic run in fifty ended in another state."}, "notes": ["A learned potential took the relaxation's first steps, and DFT finished it. No distortion of lower symmetry was looked for, except any that an order of spins or orbitals brings, so the crystal may be unstable against one.", "The hull is built from a list of measured and predicted phases of these elements, in the same method. Most of those were relaxed by a learned potential and then loosely by DFT, which in a few left the potential's cell as it was.", "In our tests the cohesive energies of 22 transition metals missed by 0.4 eV per atom on average, and a compound carries its elements' errors in proportion.", "The states at the Fermi level are averaged over about 0.1 eV.", "Our list of phases has no other structure of this formula, so none was compared."], "caution": "Some of these results are doubtful; see the notes after them.", "structure": {"cell": {"a": 6.52, "c": 7.874}, "sites": [["Sr", "2a", 0, 0, 0], ["Cu", "4d", 0, 0.5, 0.25], ["In", "2b", 0, 0, 0.5], ["S", "8i", 0.2135, 0.2135, 0.3094]], "relaxed_in": "r²SCAN", "before_relaxation": {"source": "a calculated one from the Alexandria database", "space_group": "I-42m", "cell": {"a": 6.548, "c": 7.97}, "sites": [["Sr", "2a", 0, 0, 0], ["Cu", "4d", 0, 0.5, 0.25], ["In", "2b", 0, 0, 0.5], ["S", "8i", 0.2138, 0.2138, 0.3094]]}}, "values": {"formation_energy_eV_per_atom": -0.937, "energy_above_hull_meV_per_atom": 80, "cohesive_energy_eV_per_atom": 3.91, "band_gap_eV": 0.0, "states_at_fermi_level_per_eV_per_atom": 0.44, "unenhanced_sommerfeld_coefficient_mJ_per_K2_per_mol_of_atoms": 1.05, "density_g_per_cm3": 4.54, "volume_Å3_per_atom": 20.92, "magnetic_order": "none", "list_of_orders": [{"order": "parallel spins", "energy_meV_per_magnetic_atom": -1.3}, {"order": "no moments", "energy_meV_per_magnetic_atom": 0}], "dimensions_of_bonding": 3, "is_polar": false, "nearest_neighbours_Å": {"Cu–S": 2.38, "In–S": 2.48, "Sr–S": 3.04}, "neighbours": {"Sr": "8 S (4 at 3.04 and 4 at 3.13 Å) [distorted SrS₈ triangular dodecahedron]", "Cu": "4 S at 2.38 Å [CuS₄, with angles of 92 and 157°]", "In": "4 S at 2.48 Å [InS₄ tetrahedron, angles 105 to 112°]", "S": "2 Cu at 2.38 Å, 1 In at 2.48 Å and 2 Sr at 3.04 and 3.13 Å"}, "shortest_distances_of_other_pairs_Å": {"Sr–Cu": 3.81, "Cu–In": 3.81, "Sr–In": 3.94, "Cu–Cu": 3.94}, "lowest_mixture_of_other_formulas": [{"formula": "Cu2InS3", "space_group": "Fdd2", "share_of_atoms": 0.75, "formation_energy_eV_per_atom": -0.535, "structure_is_from": "Alexandria"}, {"formula": "SrS", "space_group": "Fm-3m", "share_of_atoms": 0.25, "formation_energy_eV_per_atom": -2.464, "structure_is_from": "the Materials Project"}], "energy_above_that_mixture_meV_per_atom": 80}, "notes_on_the_results": {"notes": ["Through its 8 S, Sr shares edges with 8 Cu and 2 In, and corners with 8 Sr and 4 In. Through its 4 S, Cu shares edges with 4 Sr, and corners with 4 Cu (Cu–S–Cu 152°) and 4 In. Through its 4 S, In shares edges with 2 Sr, and corners with 4 Sr and 8 Cu.", "The formation energy is relative to fcc Sr (ferromagnetic in r²SCAN, unlike the real metal; the moments lower that metal by about 8 meV per Sr atom), fcc Cu, tetragonal In and orthorhombic S₈.", "This is the lowest state found from eight collinear starts. The list's distances and energies, per Cu, are from rougher runs with fewer k-points, on the structure relaxed from parallel spins. With the two compared states relaxed and with the full k-points, the lowest of them loses its moments."]}, "run_times": {"relaxation_and_ground_state": ["The learned potential PET-MAD, first guess at the structure, which DFT may not use (8 atoms): 11 s on 4 vCPUs (AMD EPYC).", "r²SCAN single point, 11 runs: from 9 s (8 atoms, 192 k-points, light settings) to 54 s (8 atoms, 8×8×8 k-mesh, spin-polarised) on 4 vCPUs (AMD EPYC), summing to 4.1 min.", "r²SCAN single point, 2 runs (16 atoms, 96 k-points, spin-polarised, light settings): 11 to 13 s each on 16 vCPUs (AMD EPYC).", "r²SCAN relaxation, 2 runs (8 atoms, 6×6×6 k-mesh, spin-polarised, 6 steps): 14 to 15 s each on 16 vCPUs (AMD EPYC).", "r²SCAN single point with band energies (8 atoms, 7×7×7 k-mesh, bands at 145 k-points): 12 s on 16 vCPUs (AMD EPYC).", "Together these used 34 vCPU-minutes."]}}